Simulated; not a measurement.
{"formula": "La2PdAg3", "space_group": "Pmm2", "property": "Bader charges", "method": {"name": "r²SCAN, with Bader's analysis of the density", "program": "our DFT code", "known_error": "In our tests on over 100 crystals, our DFT code's and VASP's mean charges of an element differed by 0.01 e in the median, and by about 0.3 e at most, in perchlorates, where our DFT code's match a calculation with all the electrons."}, "notes": ["Sites are numbered by element in the order of the structure's list, and are given only where an element's atoms differ by 0.05 e or more.", "A Bader charge is not an oxidation state: in a salt it's usually smaller, and in an alloy it also counts how the atoms share the space.", "Our own script averages the atoms' charges, and gives any maximum of the density on a bond between two like atoms of a non-metal or metalloid to those atoms.", "Electrons between the atoms, as in an electride, count as an atom's unless the density has a maximum there."], "structure": {"cell": {"a": 3.747, "b": 4.797, "c": 8.087}, "sites": [["La", "1a", 0, 0, 0], ["La", "1b", 0, 0.5, 0.4625], ["Pd", "1c", 0.5, 0, 0.3069], ["Ag", "1c", 0.5, 0, 0.6452], ["Ag", "1d", 0.5, 0.5, 0.1429], ["Ag", "1d", 0.5, 0.5, 0.8061]], "relaxed_in": "r²SCAN", "starting_structure": "a calculated one from the Alexandria database"}, "values": {"mean_charges_e": {"La": 1.51, "Pd": -1.01, "Ag": -0.67}, "charges_of_unlike_sites_e": {"Ag1": -0.63, "Ag2": -0.71, "Ag3": -0.67}, "mean_basin_volumes_Å3": {"La": 23.2, "Pd": 24.7, "Ag": 24.8}}, "ground_state": {"method": "r²SCAN", "program": "our DFT code", "energy_above_hull_meV_per_atom": 39, "magnetic_order": "none"}, "run_times": {"this_property": ["Our DFT code, r²SCAN single point with Bader charges (6 atoms, 594 k-points): 27 s on 4 vCPUs (AMD EPYC)."]}}